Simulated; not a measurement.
{"formula": "KPbVBr6", "space_group": "P-31c", "property": "refractive index and optical absorption", "method": {"name": "r²SCAN+U+rVV10 by independent particles, moved to HSE06's gap, without excitons, local fields, phonons or spin–orbit coupling", "program": "dft", "known_error": "We have no test on magnets, and in our tests on 54 other crystals with direct gaps over 1.2 eV, it missed the refractive index measured below the gap by 3% on average."}, "notes": ["In a magnet one shift for all transitions is crude, and those within an ion's own shell, which colour many such crystals, are missing. If p, d or f levels of Pb form a band edge, spin–orbit coupling mixes them, which can brighten a weak or forbidden transition, though not one that parity forbids.", "Spin–orbit coupling, which is left out, narrows the band gap by an estimated 0.09 eV, and may move the onsets by as much.", "HSE06 can hold up moments and open a false gap in a compound that is really a metal, as many with one d electron or a mixed valence are.", "The onsets share the error of HSE06's gap. In our tests on 44 magnetic insulators of 3d metals, HSE06 missed the measured gap, mostly an edge of absorption, by 0.7 eV on average, and was usually too wide.", "Coordinates of k are in the reciprocal axes of the conventional cell.", "The remaining notes are on the crystal's structure and ground state.", "In our tests on five chlorides and bromides, the gap in r²SCAN with a U was up to 1.5 eV too narrow.", "r²SCAN+U+rVV10 can choose the wrong magnetic order, or give one to a crystal that really has none."], "caution": "The crystal's structure or ground state is in some doubt; see the notes after the results.", "structure": {"cell": {"a": 7.341, "c": 12.962}, "sites": [["K", "2b", 0, 0, 0], ["Pb", "2c", "1/3", "2/3", 0.25], ["V", "2d", "2/3", "1/3", 0.25], ["Br", "12i", 0.0464, 0.3887, 0.6341]], "relaxed_in": "r²SCAN+U+rVV10 (U = 1 eV on V)", "starting_structure": "a calculated one from the Alexandria database"}, "values": {"refractive_index_at_long_wavelengths": 1.97, "electronic_permittivity": 3.87, "refractive_index_at_589_nm": 2.14, "refractive_index_at_589_nm_by_polarisation": {"across c": 2.22, "along c": 1.99}, "birefringence_at_long_wavelengths": 0.103, "birefringence_at_589_nm": 0.227, "abbe_number": null, "onset_of_direct_absorption_at_1_per_μm_eV": 2.26, "onset_above_band_gap_eV": 0.0, "onset_of_direct_absorption_at_10_per_μm_eV": 2.3, "direct_absorption_at_589_nm_per_μm": 0, "efficiency_of_an_ideal_solar_cell_0.5_μm_thick_by_direct_absorption_percent": 15.7}, "ground_state": {"method": "r²SCAN+U+rVV10", "program": "dft", "energy_above_hull_meV_per_atom": 45, "magnetic_order": "ferromagnetic", "kind_of_order_is_decided_in_this_method": false}, "notes_on_the_results": {"notes": ["Every transition is moved up by 1.10 eV, which makes the least direct gap 2.26 eV, as in HSE06. That is also its band gap, to within 0.02 eV.", "The transition across r²SCAN+U+rVV10's least direct gap, at a point near k = (0.33, 0.33, 0.25), is weak: its Kane energy 2|p|²/m is 0.08 eV, as a mean over polarisations (0.10 across c and 0.03 along c). Several states lie at each end, and the Kane energy is summed over those at one end. The first transition at that point whose mean Kane energy is 1 eV or more lies 2.81 eV higher. But absorption is strong just above that gap, so the transition across the least direct gap doesn't describe the edge.", "The polarisations' onsets lie close together: their spread, from where one reaches 1 per μm to where all do, is 0.01 eV.", "Up to 9 eV, the mean ε₂, smoothed by 0.1 eV, has 6 peaks, of which the lowest in energy and the most prominent are 1.0 at 2.3 eV, 1.1 at 3.0 eV, 3.3 at 5.3 eV and 7.3 at 6.3 eV.", "The mean index doesn't rise from 656 nm to 486, where it is 2.07 and 2.01, so it has no Abbe number.", "Sunlight (AM1.5G) offers 9.7 mA/cm² above the band gap of 2.25 eV, of which a film 500 nm thick on a mirror, with no reflection at its front, absorbs 8.7. With only the radiative loss of a perfect absorber with that gap, a film's efficiency would be 15.7%.", "The remaining notes are on the crystal's structure and ground state.", "The magnetic order is undecided, since the lowest states are too close to rank with confidence. The spins lie 7.3 Å or more apart and hardly couple, so they would be paramagnetic at all but the lowest temperatures."]}, "run_times": {"this_property": ["HSE06 single point with band energies (18 atoms, 18 k-points, bands at 5 k-points, spin-polarised): 2.1 min on 16 vCPUs (Intel Xeon).", "r²SCAN+U+rVV10 single point with independent-particle optics (18 atoms, 100 k-points, 194 bands, k·p interpolation between the k-points, spin-polarised): 49 s on 16 vCPUs (Intel Xeon).", "r²SCAN+U+rVV10 single point with independent-particle optics (18 atoms, 100 k-points, 1 k-point for the optics, 40 empty bands, spin-polarised): 70 s on 16 vCPUs (Intel Xeon).", "Together these used 65 vCPU-minutes."]}}